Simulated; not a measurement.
{"formula": "AgTaS3", "space_group": "Cmcm", "property": "band gap", "method": {"name": "HSE06, without phonons or spin–orbit coupling, but for the values that name the coupling", "program": "dft", "known_error": "In our tests on nine compounds of Cu with an early transition metal, HSE06 was usually too wide, by 0.3 eV on average, and in two such oxides of Ag it was within 0.25."}, "notes": ["The change that spin–orbit coupling makes to the gap is from HSE06 made self-consistent with it.", "Coordinates of k are in the reciprocal axes of the conventional cell.", "The remaining notes are on the crystal's structure and ground state.", "r²SCAN puts Cu's and Ag's filled d levels too high, so such a compound's gap is typically 0.6 to 1.1 eV too narrow, and can close."], "values": {"band_gap_eV": 0.39, "gap_type": "indirect", "valence_top_at": "zone-boundary point k = (0, 1, 0)", "conduction_bottom_at": "Γ", "least_direct_gap_eV": 0.81, "least_direct_gap_at": "zone-boundary point k = (0, 1, 0)", "band_gap_with_spin_orbit_eV": 0.4, "least_direct_gap_with_spin_orbit_eV": 0.82}, "structure": {"cell": {"a": 3.387, "b": 14.135, "c": 7.781}, "sites": [["Ag", "4a", 0, 0, 0], ["Ta", "4c", 0, 0.2627, 0.25], ["S", "4c", 0, 0.8963, 0.25], ["S", "8f", 0, 0.3266, 0.5707]], "relaxed_in": "r²SCAN", "starting_structure": "a measured one from the Crystallography Open Database"}, "ground_state": {"method": "r²SCAN", "program": "dft", "energy_above_hull_meV_per_atom": 0, "band_gap_eV": 0.0, "band_gap_with_spin_orbit_eV": 0.0, "magnetic_order": "none"}, "run_times": {"this_property": ["HSE06 single point with band energies, 4 runs (10 atoms): from 30 s (80 k-points, bands at 1 k-point) to 61 s (81 k-points, bands at 9 k-points) on 16 vCPUs (AMD EPYC), summing to 3.0 min.", "HSE06 single point, 2 runs (10 atoms): 20 s (80 k-points) and 21 s (81 k-points) on 16 vCPUs (AMD EPYC).", "HSE06+SOC single point with band energies, 2 runs (10 atoms, 81 k-points): 9.0 min (bands at 9 k-points) and 11 min (bands at 1 k-point) on 16 vCPUs.", "Together these used 6.3 vCPU-hours."]}}